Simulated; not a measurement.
{"layers_of": "Cl", "formula": "Cl", "series": "Only the coverage changes.", "face": "RhAl(110)", "about": "Part of a network of reactions for the thermal atomic layer deposition of RhAl on itself. The slab was cut from the crystal at rev-vdW-DF2's lattice (a = 2.990 Å), and is 6.4 Å thick, with its lowest 50% of atoms held and Al and Rh outermost. In rev-vdW-DF2 it had the lowest surface energy of 8 endings of 5 low-index faces that aren't polar, each in its smallest cell, at chemical potentials midway between those of the film's equilibria with its two neighbouring solids. In rev-vdW-DF2's tests of this slab with Cl, CO and an adatom, a finer k-mesh than the energies' moved an energy of adsorption by up to 0.04 eV (2.3%), a wider cell (where the site was the same) by 0.009 eV (0.5%), and more held layers by 0.06 eV (3.7%), where the percentages are of those energies' mean size.", "method": "Plane-wave PAW DFT in our DFT code. rev-vdW-DF2 made the structures and vibrations, from starts that learned potentials proposed, and r²SCAN+rVV10, optB88-vdW and RPBE are single points on those structures. optB88-vdW is close kin to rev-vdW-DF2, so their agreement shows little. RPBE has no dispersion, so it binds large fragments too weakly, to the slab and to each other. A star marks what is adsorbed. Energies are electronic, with no zero-point energy unless they say so. PET-MAD ran with D3 dispersion. The slab is Al32Rh32, with its lowest 32 atoms held, in a cell of 1.01 nm² by 22.5 Å, with a dipole correction. Its k-mesh is 2×2 shifted for structures and 3×3 for energies, which are extrapolated from a Gaussian smearing of 0.2 eV. Each energy had a search for lower electronic states. rev-vdW-DF2's also tested for a magnet, and the other methods have spin only where it found one. Each layer is the lowest that was found with every copy whole and touching the slab, and with no atom of the slab over about 1.8 Å from its site. It has to repeat with the cell, so an order that doesn't fit is missed. Copies may not come within bonding distance, of about 1.25 single bonds, except by metal, Si or B atoms, or as bare P. Nothing here tests a layer against breaking up, or against a compound of the film.", "known_errors": ["Against 9 binding energies of H, O and small molecules on Ru, Rh and Ir, derived from measurements, the mean absolute error was 0.33 eV (29% of the mean size) in rev-vdW-DF2, 0.49 (43%) in r²SCAN+rVV10, 0.33 (29%) in optB88-vdW and 0.29 (25%) in RPBE. In rev-vdW-DF2, all of them were too strong. RPBE's error is mostly that of NH₃ and two alkanes, which it binds too weakly or not at all. In rev-vdW-DF2, 7 differences between them of over 0.2 eV (0.61 on average) were 25% off, and 100% had the right sign. So rev-vdW-DF2 missed our pass mark (0.2 eV and 25%, with differences under 50% off and 85% right in sign). Trends between faces are barely tested. No measured case had a halogen, a precursor or a large ligand, or was on Mo or a compound.", "Against the 7 densest layers seen in vacuum on Ru and Rh, the mean absolute error was 0.10 of a layer (17% of the mean size) in rev-vdW-DF2, 0.14 (23%) in r²SCAN+rVV10, 0.10 (17%) in optB88-vdW and 0.08 (14%) in RPBE. Ours end where one more molecule binds by under 30 kT, partly at assumed temperatures, and Cl's and Br's were 56% and 31% too dense in rev-vdW-DF2, though slow sticking may limit the measured ones. Against 2 measured falls of binding with coverage on Ru, the mean absolute error was 0.18 eV (41% of the mean size) in rev-vdW-DF2, 0.15 (34%) in r²SCAN+rVV10, 0.18 (40%) in optB88-vdW and 0.07 (16%) in RPBE. So rev-vdW-DF2 met our pass mark (20% in the layers, and 0.2 eV and 50% in the falls). No measured case was of a large ligand, or on Mo or a compound.", "For 42 random fragments and faces, a search twice as long from another seed differed by 0.010 eV a copy on average over 216 counts (4% of their mean change with coverage), and 0.24 at worst, where no atom of the slab had moved by over 0.8 Å. Where one had, it was 0.037 eV a copy on average over 69 counts (11% of their mean change with coverage), and 0.23 at worst.", "In 54 random cases with no spin in the narrower cells, VASP's r²SCAN+rVV10 gave the changes in a copy's mean energy with coverage within 0.011 eV of this program's on average (2.4% of their mean size), and 0.05 eV at worst."], "search": "At each count the learned potential PET-MAD began 64 to 80 relaxations, of ordered and random arrangements and of changes to the lowest. Another learned potential also ranked the lowest, with short anneals. DFT relaxed up to 4 of each count, and a lower one may exist.", "reaction": "½ Cl2(g) → Cl*", "how_to_read": "A further copy's energy is the mean for those added since the row before. Structures have z from the clean slab's highest atom. Only the last listed copy vibrates, with everything else still, and it needn't be a typical one.", "clean_face_in_rev-vdW-DF2": {"sides_Å": [[10.36, 0.0], [-3.45, 9.76]], "repeats_of_its_smallest_cell": 8, "work_function_eV": 5.05, "highest_atoms_Å": "Al 6.90 6.10 -2.19; Al 1.73 6.10 -2.19; Al 5.18 3.66 -2.19; Al 8.63 1.22 -2.19; Al 0.00 3.66 -2.19; Al 3.45 1.22 -2.19; Al 3.45 8.54 -2.19; Al -1.73 8.54 -2.19; Rh 4.32 6.10 -2.25; Rh -0.86 6.10 -2.25; Rh 2.59 3.66 -2.25; Rh 6.04 1.22 -2.25; Rh 7.77 3.66 -2.25; Rh 0.86 1.22 -2.25; Rh 0.86 8.54 -2.25; Rh 6.04 8.54 -2.25; Al 5.18 7.32 0.00; Al 0.00 7.32 0.00; Al 3.45 4.88 0.00; Al 6.91 2.44 0.00; Al -1.72 4.88 0.00; Al 1.73 2.44 0.00; Al 5.18 0.00 0.00; Al 0.00 0.00 0.00; Rh 6.04 4.88 -0.18; Rh 0.87 4.88 -0.19; Rh 4.32 2.44 -0.19; Rh 7.77 0.00 -0.19; Rh -0.86 2.44 -0.18; Rh 2.59 0.00 -0.19; Rh 2.59 7.32 -0.19; Rh -2.59 7.32 -0.19"}, "layers": [{"copies": 1, "per_nm²": 1.0, "each_further_copy_eV": {"rev-vdW-DF2": -2.13, "r²SCAN+rVV10": -2.38, "optB88-vdW": -2.14, "RPBE": -1.71, "range": "0.67 eV, 32% of their mean size (0.25 eV without RPBE)", "signs": "agree"}, "in_rev-vdW-DF2": {"copies_by_their_bonds": {"Cl to 1 Al and 2 Rh": 1}, "bonds_to_the_slab_Å": {"Cl–Al": "2.35", "Cl–Rh": "2.63"}, "mean_bader_charge_e": -0.65, "work_function_eV": 5.06, "largest_move_of_a_slab_atom_Å": 0.11, "the_last_copy's_wavenumbers_cm-1": "84 120 220", "structure_Å": "Cl 2.83 1.66 1.86"}}, {"copies": 3, "per_nm²": 3.0, "each_further_copy_eV": {"rev-vdW-DF2": -2.16, "r²SCAN+rVV10": -2.43, "optB88-vdW": -2.17, "RPBE": -1.72, "range": "0.71 eV, 33% of their mean size (0.27 eV without RPBE)", "signs": "agree"}, "mean_of_all_copies_eV": {"rev-vdW-DF2": -2.15, "r²SCAN+rVV10": -2.41, "optB88-vdW": -2.16, "RPBE": -1.72}, "in_rev-vdW-DF2": {"copies_by_their_bonds": {"Cl to 1 Al and 2 Rh": 3}, "bonds_to_the_slab_Å": {"Cl–Al": "2.32 to 2.33", "Cl–Rh": "2.60 to 2.70"}, "to_the_nearest_other_copy_Å": "3.79", "mean_bader_charge_e": -0.65, "work_function_eV": 5.12, "largest_move_of_a_slab_atom_Å": 0.17, "the_last_copy's_wavenumbers_cm-1": "82 121 229", "structure_Å": "Cl 2.70 1.64 1.86; Cl 6.26 6.67 1.86; Cl 9.39 0.68 1.82"}}, {"copies": 4, "per_nm²": 4.0, "each_further_copy_eV": {"rev-vdW-DF2": -2.26, "r²SCAN+rVV10": -2.58, "optB88-vdW": -2.27, "RPBE": -1.82, "range": "0.76 eV, 34% of their mean size (0.32 eV without RPBE)", "signs": "agree"}, "mean_of_all_copies_eV": {"rev-vdW-DF2": -2.18, "r²SCAN+rVV10": -2.45, "optB88-vdW": -2.19, "RPBE": -1.74}, "in_rev-vdW-DF2": {"copies_by_their_bonds": {"Cl to 1 Al and 2 Rh": 4}, "bonds_to_the_slab_Å": {"Cl–Al": "2.33", "Cl–Rh": "2.65"}, "to_the_nearest_other_copy_Å": "3.82", "mean_bader_charge_e": -0.64, "work_function_eV": 5.12, "largest_move_of_a_slab_atom_Å": 0.16, "the_last_copy's_wavenumbers_cm-1": "83 121 229", "structure_Å": "Cl 2.48 5.57 1.83; Cl 9.38 0.69 1.83; Cl 2.70 1.75 1.83; Cl 6.15 6.63 1.83"}}, {"copies": 6, "per_nm²": 5.9, "each_further_copy_eV": {"rev-vdW-DF2": -1.85, "r²SCAN+rVV10": -1.95, "optB88-vdW": -1.92, "RPBE": -1.46, "range": "0.49 eV, 27% of their mean size (0.10 eV without RPBE)", "signs": "agree"}, "mean_of_all_copies_eV": {"rev-vdW-DF2": -2.07, "r²SCAN+rVV10": -2.28, "optB88-vdW": -2.1, "RPBE": -1.65}, "in_rev-vdW-DF2": {"copies_by_their_bonds": {"Cl to 1 Al and 1 Rh": 4, "Cl to 1 Al and 2 Rh": 2}, "bonds_to_the_slab_Å": {"Cl–Al": "2.29 to 2.33", "Cl–Rh": "2.55 to 2.75"}, "to_the_nearest_other_copy_Å": "3.83 to 3.95", "mean_bader_charge_e": -0.66, "work_function_eV": 5.65, "largest_move_of_a_slab_atom_Å": 0.13, "the_last_copy_is_bonded": "Cl to 1 Al and 2 Rh", "the_last_copy's_wavenumbers_cm-1": "71 112 240", "structure_Å": "Cl 4.92 1.30 1.94; Cl 2.13 4.80 1.99; Cl 4.09 8.09 1.88; Cl -3.05 4.79 1.99; Cl 10.12 1.32 1.94; Cl -1.09 8.08 1.88"}}, {"copies": 7, "per_nm²": 6.9, "each_further_copy_eV": {"rev-vdW-DF2": -1.54, "r²SCAN+rVV10": -1.68, "optB88-vdW": -1.56, "RPBE": -0.91, "range": "0.77 eV, 54% of their mean size (0.14 eV without RPBE)", "signs": "agree"}, "mean_of_all_copies_eV": {"rev-vdW-DF2": -1.99, "r²SCAN+rVV10": -2.2, "optB88-vdW": -2.02, "RPBE": -1.54}, "in_rev-vdW-DF2": {"copies_by_their_bonds": {"Cl to 1 Al and 1 Rh": 4, "Cl to 2 Al and 1 Rh": 2, "Cl to 1 Al and 2 Rh": 1}, "bonds_to_the_slab_Å": {"Cl–Al": "2.28 to 2.83", "Cl–Rh": "2.52 to 2.72"}, "to_the_nearest_other_copy_Å": "3.25 to 3.40", "mean_bader_charge_e": -0.66, "work_function_eV": 5.66, "largest_move_of_a_slab_atom_Å": 0.15, "the_last_copy_is_bonded": "Cl to 1 Al and 1 Rh", "the_last_copy's_wavenumbers_cm-1": "128 155 243", "structure_Å": "Cl 2.98 6.09 2.00; Cl 0.33 1.60 1.85; Cl -1.16 8.09 1.83; Cl 4.57 1.12 1.97; Cl 8.52 -1.00 1.91; Cl 6.61 3.83 1.97; Cl -0.48 4.91 1.89"}}, {"copies": 8, "per_nm²": 7.9, "each_further_copy_eV": {"rev-vdW-DF2": -1.74, "r²SCAN+rVV10": -1.8, "optB88-vdW": -1.82, "RPBE": -1.26, "range": "0.56 eV, 34% of their mean size (0.08 eV without RPBE)", "signs": "agree"}, "mean_of_all_copies_eV": {"rev-vdW-DF2": -1.96, "r²SCAN+rVV10": -2.15, "optB88-vdW": -2.0, "RPBE": -1.51}, "in_rev-vdW-DF2": {"copies_by_their_bonds": {"Cl to 1 Al and 1 Rh": 8}, "bonds_to_the_slab_Å": {"Cl–Al": "2.33", "Cl–Rh": "2.54"}, "to_the_nearest_other_copy_Å": "3.58", "mean_bader_charge_e": -0.66, "work_function_eV": 5.77, "largest_move_of_a_slab_atom_Å": 0.09, "the_last_copy's_wavenumbers_cm-1": "90 134 237", "structure_Å": "Cl -1.48 3.53 1.95; Cl 1.97 8.41 1.95; Cl 2.10 4.66 1.95; Cl 1.97 1.09 1.95; Cl 9.00 -0.22 1.95; Cl 5.42 5.97 1.95; Cl -1.36 7.11 1.95; Cl 5.55 2.22 1.95"}}, {"copies": 9, "per_nm²": 8.9, "each_further_copy_eV": {"rev-vdW-DF2": -0.61, "r²SCAN+rVV10": -0.71, "optB88-vdW": -0.71, "RPBE": 0.0, "range": "0.71 eV, 140% of their mean size (0.10 eV without RPBE)", "signs": "too near zero to tell"}, "mean_of_all_copies_eV": {"rev-vdW-DF2": -1.81, "r²SCAN+rVV10": -1.99, "optB88-vdW": -1.85, "RPBE": -1.34}, "in_rev-vdW-DF2": {"copies_by_their_bonds": {"Cl to 1 Al and 1 Rh": 6, "Cl to 2 Al and 1 Rh": 2, "Cl to 1 Al": 1}, "bonds_to_the_slab_Å": {"Cl–Al": "2.16 to 2.48", "Cl–Rh": "2.44 to 2.70"}, "to_the_nearest_other_copy_Å": "3.21 to 3.59", "mean_bader_charge_e": -0.66, "work_function_eV": 6.01, "largest_move_of_a_slab_atom_Å": 0.37, "the_last_copy_is_bonded": "Cl to 2 Al and 1 Rh", "the_last_copy's_wavenumbers_cm-1": "99 154 234", "structure_Å": "Cl 4.14 3.91 1.88; Cl 9.67 0.97 1.88; Cl 2.52 0.94 2.02; Cl 5.18 7.32 2.53; Cl 0.94 3.94 2.02; Cl -1.64 7.11 2.01; Cl 7.47 4.07 1.83; Cl 1.64 7.53 2.01; Cl 6.33 0.81 1.83"}}, {"copies": 10, "per_nm²": 9.9, "mean_of_all_copies_eV": {"rev-vdW-DF2": -1.71, "r²SCAN+rVV10": -1.89, "optB88-vdW": -1.75, "RPBE": -1.21}, "in_rev-vdW-DF2": {"copies_by_their_bonds": {"Cl to 2 Al and 1 Rh": 7, "Cl to 1 Al and 1 Rh": 3}, "bonds_to_the_slab_Å": {"Cl–Al": "2.27 to 2.58", "Cl–Rh": "2.46 to 2.65"}, "to_the_nearest_other_copy_Å": "3.03 to 3.17", "mean_bader_charge_e": -0.68, "work_function_eV": 5.42, "largest_move_of_a_slab_atom_Å": 1.62, "the_last_copy_is_bonded": "Cl to 1 Al and 1 Rh", "the_last_copy's_wavenumbers_cm-1": "126 177 232", "structure_Å": "Cl 2.14 3.88 1.81; Cl -0.76 2.47 2.37; Cl 4.75 -1.56 1.88; Cl 7.73 -0.09 2.38; Cl -0.63 5.73 1.85; Cl 6.87 4.12 1.83; Cl 4.03 6.40 1.81; Cl 1.73 0.60 1.92; Cl 10.33 -1.87 1.93; Cl 4.89 1.64 1.94"}}, {"copies": 11, "per_nm²": 10.9, "mean_of_all_copies_eV": {"rev-vdW-DF2": -1.51, "r²SCAN+rVV10": -1.68, "optB88-vdW": -1.52, "RPBE": -0.96}, "in_rev-vdW-DF2": {"copies_by_their_bonds": {"Cl to 2 Al and 1 Rh": 8, "Cl to 1 Rh": 3}, "bonds_to_the_slab_Å": {"Cl–Al": "2.33 to 2.44", "Cl–Rh": "2.39 to 2.65"}, "to_the_nearest_other_copy_Å": "2.81 to 3.14", "mean_bader_charge_e": -0.61, "work_function_eV": 5.81, "largest_move_of_a_slab_atom_Å": 0.16, "the_last_copy_is_bonded": "Cl to 1 Rh", "the_last_copy's_wavenumbers_cm-1": "119 209 230", "structure_Å": "Cl 7.16 3.95 1.74; Cl 0.39 9.02 1.74; Cl 6.40 8.29 1.89; Cl 1.47 0.94 1.74; Cl 4.78 5.63 1.74; Cl 1.76 4.24 1.82; Cl -1.22 6.35 1.89; Cl 6.87 0.64 1.83; Cl 2.59 7.32 2.19; Cl 4.31 2.44 2.15; Cl 9.49 2.44 2.19"}}, {"copies": 12, "per_nm²": 11.9, "each_further_copy_eV": {"rev-vdW-DF2": 0.13, "r²SCAN+rVV10": -0.04, "optB88-vdW": 0.25, "RPBE": 1.0, "range": "1.04 eV, 293% of their mean size (0.29 eV without RPBE)", "signs": "differ"}, "mean_of_all_copies_eV": {"rev-vdW-DF2": -1.37, "r²SCAN+rVV10": -1.54, "optB88-vdW": -1.37, "RPBE": -0.8}, "in_rev-vdW-DF2": {"copies_by_their_bonds": {"Cl to 2 Al and 1 Rh": 8, "Cl to 1 Rh": 4}, "bonds_to_the_slab_Å": {"Cl–Al": "2.38", "Cl–Rh": "2.42 to 2.43"}, "to_the_nearest_other_copy_Å": "2.81", "mean_bader_charge_e": -0.57, "work_function_eV": 5.87, "largest_move_of_a_slab_atom_Å": 0.05, "the_last_copy_is_bonded": "Cl to 2 Al and 1 Rh", "the_last_copy's_wavenumbers_cm-1": "178 233 277", "structure_Å": "Cl 5.50 1.60 1.74; Cl -1.40 6.48 1.74; Cl 0.86 4.88 2.19; Cl 4.32 9.76 2.19; Cl 6.58 8.16 1.74; Cl 3.13 3.28 1.74; Cl 0.32 1.60 1.74; Cl 6.04 4.88 2.19; Cl 8.31 3.28 1.74; Cl -0.86 9.76 2.19; Cl 1.40 8.16 1.74; Cl 3.78 6.48 1.75"}}], "denser_layers": "With 13 copies PET-MAD's relaxations left no such layer: two copies came within bonding distance (35 starts); one of the slab's atoms left its site (23 starts); a copy rose out of contact with the slab (6 starts). DFT didn't try that count. So the last row is where the search ended, and a real layer may saturate before or after it.", "lower_structures": ["In rev-vdW-DF2, with 11 in the cell, a start in which one of the slab's atoms left its site ended 2.45 eV a cell lower, so that layer is at best metastable."], "whether_the_methods_agree_on_further_copies": {"margin_eV": 0.05, "on_each_member's_sign": {"agree": 6, "disagree": 0, "too_close_to_tell": 2}, "on_each_pair's_order": {"agree": 27, "disagree": 0, "too_close_to_tell": 1}}, "doubts": ["Some of these results are doubtful; see the notes after them."], "notes_on_the_results": {"doubts": ["With 10 in the cell, atoms of the slab move by up to 1.6 Å, which the listed structures don't show. So those energies include a lifting of atoms or a rebuilding of the face, which wasn't searched for itself. They can lie several eV a cell above the lowest, so no further copy's energy is listed between such a row and the next."]}, "run_times": ["a search for a fragment's layers with the learned potential PET-MAD (80 atoms): 2,173 s on 16 vCPUs (AMD EPYC).", "anneals by molecular dynamics, and relaxations with a learned potential, and not DFT, 10 runs (65 to 76 atoms): 84 to 110 s each on one shared H100.", "relaxations with a learned potential, and not DFT, 10 runs (65 to 76 atoms): 1 to 4 s each on one shared H100.", "rev-vdW-DF2 relaxation of a slab in our DFT code, 38 runs (64 to 76 atoms): 21 to 100 s each on 16 vCPUs (AMD EPYC, Intel Xeon).", "rev-vdW-DF2 single point on a slab in our DFT code, with a search for lower electronic states, 12 runs (64 to 76 atoms): 12 to 256 s each on 16 vCPUs (AMD EPYC).", "r²SCAN+rVV10 single point on a slab in our DFT code, with a search for lower electronic states, 11 runs (64 to 76 atoms): 55 to 130 s each on 16 vCPUs (AMD EPYC).", "optB88-vdW single point on a slab in our DFT code, with a search for lower electronic states, 11 runs (64 to 76 atoms): 19 to 57 s each on 16 vCPUs (AMD EPYC, Intel Xeon).", "RPBE single point on a slab in our DFT code, with a search for lower electronic states, 11 runs (64 to 76 atoms): 16 to 42 s each on 16 vCPUs (AMD EPYC).", "rev-vdW-DF2 force constants of an adsorbate by finite differences in our DFT code, 10 runs (65 to 76 atoms): 57 to 131 s each on 16 vCPUs (AMD EPYC, Intel Xeon)."]}